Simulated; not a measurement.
{"formula": "Fe2P2O7", "space_group": "C2/m", "property": "electric field gradients and quadrupole couplings", "method": {"name": "r²SCAN+U (U = 2.5 eV on Fe)", "program": "dft", "known_error": "In our tests on 74 crystals, none a known magnet or with a U, 83 quadrupole couplings lay typically 10% from the measured ones, but small ones can be far off, and in four salts with nearly degenerate d orbitals Fe's Mössbauer splittings were mostly 1.6 to 3 times too large."}, "notes": ["The gradients are for atoms at rest. Vzz is the tensor's principal value of largest size. A coupling is the size of eQVzz/h, for the isotope's tabulated quadrupole moment Q (Stone, IAEA, INDC(NDS)-0833, 2021). A site's number counts its element's sites in the structure's order.", "The gradients are those of the magnetic state, whose order, uneven filling of the orbitals or slight distortion can give a site a gradient or an asymmetry that the structure's symmetry forbids. Where it makes a site's atoms differ, the largest is given. An NQR line leaves out the hyperfine field of that order, which would split it.", "The remaining notes are on the crystal's structure and ground state.", "A measured crystal that otherwise matches it is reported with a distortion to a lower symmetry, which the calculated one lacks.", "In our tests on oxides, the gap in r²SCAN with a U missed measured ones by 0.5 eV on average, and was about as often too wide as too narrow.", "r²SCAN+U can choose the wrong magnetic order, or give one to a crystal that really has none."], "caution": "Some of these results are doubtful; see the notes after them.", "structure": {"cell": {"a": 6.621, "b": 8.561, "c": 4.449, "beta": 103.97}, "sites": [["Fe", "4g", 0, 0.3075, 0], ["P", "4i", 0.2153, 0, 0.4067], ["O", "2c", 0, 0, 0.5], ["O", "4i", 0.3769, 0, 0.7149], ["O", "8j", 0.2219, 0.1477, 0.2184]], "relaxed_in": "r²SCAN+U (U = 2.5 eV on Fe)", "starting_structure": "a guess, made by putting other elements into another crystal's structure, and relaxing or resizing it with learned potentials"}, "values": {"sites": {"Fe": {"Vzz_1e21_V_per_m2": 15.8, "asymmetry": 0.89}, "P": {"Vzz_1e21_V_per_m2": 6.54, "asymmetry": 0.03}, "O1": {"Vzz_1e21_V_per_m2": 15.7, "asymmetry": 0.07, "Vzz_axis": "towards a neighbouring P", "isotope": "17O", "quadrupole_coupling_size_MHz": 9.7, "highest_NQR_line_MHz": 2.91}, "O2": {"Vzz_1e21_V_per_m2": 9.51, "asymmetry": 0.59, "Vzz_axis": "towards a neighbouring P", "isotope": "17O", "quadrupole_coupling_size_MHz": 5.88, "highest_NQR_line_MHz": 1.67}, "O3": {"Vzz_1e21_V_per_m2": 9.3, "asymmetry": 0.56, "Vzz_axis": "towards a neighbouring P", "isotope": "17O", "quadrupole_coupling_size_MHz": 5.76, "highest_NQR_line_MHz": 1.64}}}, "ground_state": {"method": "r²SCAN+U", "program": "dft", "energy_above_hull_meV_per_atom": 8, "magnetic_order": "antiferromagnetic"}, "notes_on_the_results": {"notes": ["By Löwdin's projections, O1's p orbital along the axis of Vzz holds 1.49 electrons, and the two across it 1.85 each on average; O2's p orbital along the axis of Vzz holds 1.58 electrons, and the two across it 1.81 each on average; O3's p orbital along the axis of Vzz holds 1.58 electrons, and the two across it 1.80 each on average. These counts move charge from anions to cations, so they compare only between sites with like neighbours, and to about 0.03 electron. In our tests such counts followed large changes of a gradient, but not always those of about 10%.", "Where the asymmetry is near 1, Vzz's sign and axis say little.", "The remaining notes are on the crystal's structure and ground state.", "The crystal lies 8 meV per atom above another structure of this formula, a measured one (COD 4000291) in space group P2_1/c.", "The electrons with a U may settle in several states, and this is the lowest that a search found in this cell."]}, "run_times": {"this_property": ["r²SCAN+U single point with electric field gradients (22 atoms, 192 k-points, spin-polarised): 73 s on 16 vCPUs (Intel Xeon).", "r²SCAN+U single point (22 atoms, 192 k-points, spin-polarised): 36 s on 16 vCPUs (AMD EPYC).", "Together these used 29 vCPU-minutes."]}}